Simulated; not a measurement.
{"property": "how strain changes a hop's barrier", "host": "bcc Nb", "formula": "Nb", "defect": "Al on a site of Nb paired with a vacancy of Nb", "symbol": "Al_Nb–v_Nb", "method": "Plane-wave PAW DFT, in a supercell of 128 sites with 4×4×4 k-points, Methfessel–Paxton smearing of 0.2 eV and the defect's own symmetry, at 0 K and without vibrations, dispersion or spin–orbit coupling. The starts are the lowest form and the highest saddle of the lowest path for long-range travel that a search with elastic bands had found in r²SCAN, without strain and with an older build. That path keeps the vacancy within 4.7 Å of the guest. PBEsol relaxed the atoms to 0.005 eV/Å without strain, and to 0.01 at each strain of the series. The saddle, to twice those forces, came from a minimum-mode search on 2×2×2 k-points that tested its curvature and order once but not its ends, and was mostly followed by relaxations across that mode and our own Newton steps along it. r²SCAN and RPBE each moved the atoms again, without strain. Each method has its own lattice and elastic constants, and its cutoff's middle is 390 eV in PBEsol, 450 eV in r²SCAN and 390 eV in RPBE. Each relaxed cell was searched for lower electronic states of that symmetry. A strained one starts from the unstrained structure and magnetic order, so another form may come lower under strain. Dipoles come from the stress less the perfect supercell's, averaged over the defect's own symmetry.", "known_error": "This kind missed its check against measurements. The main methods missed five measured migration volumes, all small and four of them in metals, by 93% of their mean size on average, and one in its sign. PBEsol came within 15% on average of ten activation volumes of diffusion in Cu, Ag, Au and Al, but those are mostly the vacancy's formation. Five interstitials' anisotropies at rest in bcc metals came within 4% on average, though four were measured only as one range. No compound or saddle's anisotropy was checked. The k-mesh suits the barrier and the migration volume, in which its error mostly cancels, but is coarse for each state's own relaxation volume and dipole. ", "definitions": "Strain and stress are positive in tension. The conventional cell's a lies along x and its b in the plane of x and y, and tensors are listed as xx, yy, zz, yz, xz and xy. The elastic dipole is minus the formation energy's slope in the strain, with the atoms' chemical potentials fixed. The relaxation volume is that energy's slope in the pressure, where 1 Å³ is 6.24 meV/GPa. It's the crystal's change of volume at a fixed number of sites. An atom's listed neighbours are only its nearest, and may leave out bonds that are over about a tenth longer. So these volumes and the series leave out the new site that a vacancy's atom may take elsewhere, which its formation volume and enthalpy would include. The barrier is the saddle's energy over the lowest form's, which needn't lie beside it, and leaves out the defect's formation. The migration dipole is the saddle's less the mean over the lowest form's orientations, and a positive migration volume means that pressure raises the barrier. Under biaxial strain the crystal is a film on the named plane with a free face, and under uniaxial stress a bar along the named direction with free sides, both by linear elasticity. Slopes are for the printed orientation under each equivalent plane or direction. The series takes at each sign the one that lowers the energy most, as if the defect could turn, and does so for the form and the saddle separately, so it gives the easiest copy of this hop, which needn't be enough for long-range travel. The barrier's slopes hold only while a strain splits the lowest form's orientations by less than kT.", "notes": ["PBEsol's C44 for niobium is about half the measured one.", "Another form lay within 0.15 eV of the lowest, and could fall below it under strain.", "The test that the saddle is of first order didn't settle."], "host_crystal": {"space_group": "Im-3m", "a_b_c_Å": {"PBEsol": [3.271, 3.271, 3.271], "r²SCAN": [3.303, 3.303, 3.303], "RPBE": [3.329, 3.329, 3.329]}, "volume_per_atom_Å3": {"PBEsol": 17.51, "r²SCAN": 18.02, "RPBE": 18.45}, "bulk_modulus_GPa": {"PBEsol": 182, "r²SCAN": 175, "RPBE": 163}, "elastic_constants_in_PBEsol_GPa": {"C11": 265, "C12": 141, "C44": 15}}, "lowest_form": {"structure_in_PBEsol": {"point_group_within_0.04_Å": "4mm", "in_words": "One Al has 8 Nb at 2.80 to 2.85 Å and 1 Nb at 3.08 Å, and lies on a site of Nb, which in the perfect crystal has 8 neighbours at a mean 2.83 Å. A site of Nb, which in the perfect crystal has 8 neighbours at a mean 2.83 Å, is empty, with 8 Nb at 2.64 to 2.73 Å from its middle.", "nearest_atoms_Å": ["Al -1.70 0.00 0.00", "Nb 0.17 1.52 -1.52", "Nb 0.17 1.52 1.52", "Nb 0.17 -1.52 -1.52", "Nb 0.17 -1.52 1.52", "Nb 3.29 1.57 -1.57", "Nb 3.29 1.57 1.57", "Nb 3.29 -1.57 -1.57", "Nb 3.29 -1.57 1.57", "Nb -3.21 -1.67 -1.67", "Nb -3.21 -1.67 1.67", "Nb -3.21 1.67 -1.67", "Nb -3.21 1.67 1.67", "Nb -4.78 0.00 0.00"]}, "Bader_charges_and_volumes_in_PBEsol": "Al -0.10 e and 15.1 Å³", "elastic_dipole_eV": {"PBEsol": [-9.3, -12.9, -12.9, 0.0, 0.0, 0.0], "r²SCAN": [-9.2, -12.7, -12.7, 0.0, 0.0, 0.0], "RPBE": [-8.7, -11.8, -11.8, 0.0, 0.0, 0.0]}, "relaxation_volume_Å3": {"PBEsol": -10.3, "r²SCAN": -10.5, "RPBE": -10.6}}, "saddle": {"structure_in_PBEsol": {"point_group_within_0.04_Å": "-3m", "in_words": "One Al lies between the sites, with 6 Nb at 2.79 Å. A site of Nb, which in the perfect crystal has 8 neighbours at a mean 2.83 Å, is empty, with 1 Nb at 2.58 Å, 3 Nb at 2.73 Å and 3 Nb at 2.89 Å from its middle. A second has the same distances.", "nearest_atoms_Å": ["Al 0.00 0.00 0.00", "Nb -2.31 -2.31 2.31", "Nb 2.31 2.31 -2.31", "Nb -2.35 -2.35 -0.85", "Nb 2.35 -0.85 -2.35", "Nb 2.35 2.35 0.85", "Nb 0.85 -2.35 2.35", "Nb -0.85 2.35 -2.35", "Nb -2.35 0.85 2.35", "Nb 2.54 -0.83 0.83", "Nb -2.54 0.83 -0.83", "Nb -0.83 2.54 0.83", "Nb 0.83 0.83 2.54", "Nb 0.83 -2.54 -0.83", "Nb -0.83 -0.83 -2.54"]}, "Bader_charges_and_volumes_in_PBEsol": "Al +0.11 e and 17.0 Å³", "elastic_dipole_eV": {"PBEsol": [-10.0, -10.0, -10.0, 1.7, 1.7, -1.7], "r²SCAN": [-9.9, -9.9, -9.9, 2.3, 2.3, -2.3], "RPBE": [-9.0, -9.0, -9.0, 1.7, 1.7, -1.7]}, "relaxation_volume_Å3": {"PBEsol": -8.8, "r²SCAN": -9.0, "RPBE": -8.8}}, "hop": {"largest_moves_between_its_ends": "Al by (1.6, 1.6, -1.6) Å", "barrier_eV": {"PBEsol": 0.61, "r²SCAN": 0.79, "RPBE": 0.66}, "migration_dipole_eV": {"PBEsol": [1.7, 1.7, 1.7, 1.7, 1.7, -1.7], "r²SCAN": [1.6, 1.6, 1.6, 2.3, 2.3, -2.3], "RPBE": [1.8, 1.8, 1.8, 1.7, 1.7, -1.7]}, "migration_volume_Å3": {"PBEsol": 1.5, "r²SCAN": 1.5, "RPBE": 1.8}, "slopes_of_the_barrier": {"meV_per_%_of_biaxial_strain": {"(1 1 0), (1 0 -1), (0 1 -1)": {"PBEsol": -51, "r²SCAN": -65, "RPBE": -51}, "(1 -1 0), (1 0 1), (0 1 1)": {"PBEsol": 34, "r²SCAN": 50, "RPBE": 33}}, "meV_per_%_of_strain_under_uniaxial_stress": {"[1 0 0], [0 1 0], [0 0 1]": {"PBEsol": -5, "r²SCAN": -5, "RPBE": -5}}}, "classical_rates_with_an_assumed_prefactor_of_1e13_per_s": {"at_400_°C": {"log10_of_hops_per_s": {"PBEsol": 8.4, "r²SCAN": 7.1, "RPBE": 8.1}, "factor_at_1_GPa_of_pressure": {"PBEsol": 0.85, "r²SCAN": 0.85, "RPBE": 0.83}, "range_of_the_methods_in_decades": 1.3}}}, "agreement_of_the_methods": "Each of the defect's volumes and slopes has 3 methods. Of the 5 that aren't close to zero, they agree on every sign, and their range is a median 16% of the largest size.", "series_in_PBEsol": {"hydrostatic_pressure": {"volume_change_%": [-1.5, 0.0, 1.5], "pressure_GPa": [2.82, 0.0, -2.65], "lowest_form": {"mean_distance_from_Al_to_its_9_nearest_Nb_Å": [2.838, 2.855, 2.873], "mean_distance_from_an_empty_site_of_Nb_to_its_neighbours_Å": [2.67, 2.687, 2.708]}, "saddle": {"mean_distance_from_Al_to_its_6_nearest_Nb_Å": [2.775, 2.793, 2.811], "mean_distance_from_an_empty_site_of_Nb_to_its_neighbours_less_any_that_has_left_its_site_Å": [2.758, 2.778, 2.798]}, "barrier_eV": [0.64, 0.614, 0.588]}, "biaxial_strain_on_(1 1 0)_unless_another_is_named": {"strain_%": [-2.0, -1.0, 0.0, 1.0, 2.0], "stress_GPa": [-2.98, -1.47, 0.0, 1.09, 1.8], "volume_change_per_unit_strain": 0.49, "lowest_form": {"plane": ["(1 1 0)", "(1 1 0)", null, "(0 1 -1)", "(0 1 -1)"], "mean_distance_from_Al_to_its_9_nearest_Nb_Å": [2.848, 2.851, 2.855, 2.864, 2.873], "mean_distance_from_an_empty_site_of_Nb_to_its_neighbours_Å": [2.672, 2.68, 2.687, 2.693, 2.7]}, "saddle": {"plane": ["(1 -1 0)", "(1 -1 0)", null, "(1 1 0)", "(1 1 0)"], "mean_distance_from_Al_to_its_6_nearest_Nb_Å": [2.79, 2.793, 2.793, 2.802, 2.804], "mean_distance_from_an_empty_site_of_Nb_to_its_neighbours_less_any_that_has_left_its_site_Å": [2.768, 2.773, 2.778, 2.785, 2.791]}, "barrier_eV": [0.581, 0.591, 0.614, 0.594, 0.595]}, "uniaxial_stress_along_[1 0 0]_unless_another_is_named": {"strain_%": [-1.0, 0.0, 1.0], "stress_GPa": [-1.64, 0.0, 1.69], "volume_change_per_unit_strain": 0.3, "lowest_form": {"direction": ["[0 1 0]", null, "[1 0 0]"], "mean_distance_from_Al_to_its_9_nearest_Nb_Å": [2.853, 2.855, 2.862], "mean_distance_from_an_empty_site_of_Nb_to_its_neighbours_Å": [2.683, 2.687, 2.691]}, "saddle": {"mean_distance_from_Al_to_its_6_nearest_Nb_Å": [2.79, 2.793, 2.796], "mean_distance_from_an_empty_site_of_Nb_to_its_neighbours_less_any_that_has_left_its_site_Å": [2.773, 2.778, 2.782]}, "barrier_eV": [0.629, 0.614, 0.632]}}, "run_times": ["PBEsol relaxation and search for lower states of the perfect supercell, in the DFT code (128 atoms): 72 s on 32 vCPUs (AMD EPYC).", "PBEsol relaxation and search for lower states, in the DFT code (127 atoms): 305 s on 32 vCPUs (AMD EPYC).", "PBEsol relaxations and searches for lower states under strain of the perfect supercell, in the DFT code, 6 runs (128 atoms): 153 to 750 s each on 32 vCPUs (AMD EPYC, AMD EPYC 9755, Intel Xeon).", "PBEsol relaxations and searches for lower states under strain, in the DFT code, 3 runs (127 atoms): 651 to 2,504 s each on 32 vCPUs (Intel Xeon).", "PBEsol saddle search, in the DFT code (127 atoms): 2,386 s on 32 vCPUs (Intel Xeon).", "PBEsol saddle search and search for lower states, in the DFT code (127 atoms): 399 s on 32 vCPUs (AMD EPYC 9755).", "PBEsol saddle searches and searches for lower states under strain, in the DFT code, 3 runs (127 atoms): 863 to 3,590 s each on 32 vCPUs (Intel Xeon).", "r²SCAN relaxation and search for lower states of the perfect supercell, in the DFT code (128 atoms): 108 s on 32 vCPUs (Intel Xeon).", "r²SCAN relaxation and search for lower states, in the DFT code (127 atoms): 501 s on 32 vCPUs (AMD EPYC).", "r²SCAN saddle search and search for lower states, in the DFT code (127 atoms): 1,355 s on 32 vCPUs (Intel Xeon).", "RPBE relaxation and search for lower states of the perfect supercell, in the DFT code (128 atoms): 79 s on 32 vCPUs (AMD EPYC).", "RPBE relaxation and search for lower states, in the DFT code (127 atoms): 333 s on 32 vCPUs (AMD EPYC).", "RPBE saddle search and search for lower states, in the DFT code (127 atoms): 314 s on 32 vCPUs (Intel Xeon)."]}